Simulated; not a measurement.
{"formula": "Hf3Zn3N", "space_group": "Fd-3m", "property": "relaxed structure and formation energy", "method": {"name": "r²SCAN", "program": "dft", "known_error": "On alloys and other crystals with few anions or none in our tests, it missed measured formation enthalpies by 0.05 eV per atom and volumes by 1.5% on average."}, "notes": ["A learned potential took the relaxation's first steps, and DFT finished it. No distortion of lower symmetry was looked for, except any that an order of spins or orbitals brings, so the crystal may be unstable against one.", "The values with spin–orbit coupling rest on a further run, with no atom moved. All the others leave it out.", "The hull is built from a list of measured and predicted phases of these elements, in the same method. Most of those were relaxed by a learned potential and then loosely by DFT, which in a few left the potential's cell as it was.", "In our tests the cohesive energies of 22 transition metals missed by 0.4 eV per atom on average, and a compound carries its elements' errors in proportion.", "The states at the Fermi level are averaged over about 0.1 eV.", "A label such as Zn1 counts that element's sites, in the structure's order.", "The formation energy is relative to hcp Hf, hcp Zn and N₂ molecules.", "Our list of phases has no other structure of this formula, so none was compared."], "values": {"formation_energy_eV_per_atom": -0.796, "energy_above_hull_meV_per_atom": 0, "cohesive_energy_eV_per_atom": 4.84, "band_gap_eV": 0.0, "states_at_fermi_level_per_eV_per_atom": 0.46, "unenhanced_sommerfeld_coefficient_mJ_per_K2_per_mol_of_atoms": 1.09, "density_g_per_cm3": 11.63, "volume_Å3_per_atom": 15.21, "magnetic_order": "none", "formation_energy_with_spin_orbit_eV_per_atom": -0.797, "band_gap_with_spin_orbit_eV": 0.0, "states_at_fermi_level_with_spin_orbit_per_eV_per_atom": 0.46, "dimensions_of_bonding": 3, "is_polar": false, "nearest_neighbours_Å": {"Hf–N": 2.24, "Zn–Zn": 2.57}, "neighbours": {"Hf": "2 N at 2.24 Å (142° apart), 6 Zn (2 at 2.85 and 4 at 3.09 Å) and 8 Hf (4 at 3.15 and 4 at 3.17 Å)", "Zn1": "6 Zn at 2.57 Å and 6 Hf at 3.09 Å [icosahedron]", "Zn2": "6 Zn (3 at 2.57 and 3 at 2.76 Å) and 6 Hf (3 at 2.85 and 3 at 3.09 Å) [icosahedron]", "N": "6 Hf at 2.24 Å [NHf₆ octahedron]"}, "lowest_mixture_of_other_formulas": [{"formula": "HfZn2", "space_group": "Fd-3m", "share_of_atoms": 0.571, "formation_energy_eV_per_atom": -0.288, "structure_is_from": "the Materials Project"}, {"formula": "Hf3ZnN", "space_group": "Cmcm", "share_of_atoms": 0.238, "formation_energy_eV_per_atom": -0.98, "structure_is_from": "the Materials Project"}, {"formula": "HfN", "space_group": "P6_3/mmc", "share_of_atoms": 0.191, "formation_energy_eV_per_atom": -1.918, "structure_is_from": "OQMD"}], "energy_above_that_mixture_meV_per_atom": -33}, "structure": {"origin_choice": 2, "cell": {"a": 11.942}, "sites": [["Hf", "48f", 0.4385, 0.125, 0.125], ["Zn", "16c", 0, 0, 0], ["Zn", "32e", 0.2066, 0.2066, 0.2066], ["N", "16d", 0.5, 0.5, 0.5]], "relaxed_in": "r²SCAN", "before_relaxation": {"source": "a calculated one from the Materials Project", "space_group": "Fd-3m", "origin_choice": 2, "cell": {"a": 11.921}, "sites": [["Hf", "48f", 0.4387, 0.125, 0.125], ["Zn", "16c", 0, 0, 0], ["Zn", "32e", 0.2067, 0.2067, 0.2067], ["N", "16d", 0.5, 0.5, 0.5]]}}, "notes_on_the_results": {"notes": ["The HfN in the mixture lies 39 meV per atom below a measured form, which is in space group Fm-3m (COD 1539063).", "The relaxed crystal is itself among the listed phases, one from the Materials Project, and the Materials Project or the COD lists a sample in its space group.", "No lower state came from starting with parallel or opposed spins. The first, coarse run had moments, which died in the relaxation."]}, "run_times": {"relaxation_and_ground_state": ["r²SCAN single point, 3 runs (28 atoms): from 33 s (3×3×3 k-mesh, spin-polarised) to 35 s (108 k-points, light settings) on 4 vCPUs (AMD EPYC), summing to 1.7 min.", "r²SCAN single point, 10 runs: from 11 s (28 atoms, 6×6×6 k-mesh) to 3.1 min (56 atoms, 54 k-points, spin-polarised, light settings) on 16 vCPUs (AMD EPYC), summing to 11 min.", "r²SCAN relaxation (28 atoms, 5×5×5 k-mesh, spin-polarised, 5 steps): 72 s on 16 vCPUs (AMD EPYC).", "r²SCAN single point with band energies (28 atoms, 5×5×5 k-mesh, bands at 29 k-points): 15 s on 16 vCPUs (AMD EPYC).", "r²SCAN single point with density of states (28 atoms, 4×4×4 k-mesh, 8×8×8 k-mesh for the density of states): 18 s on 16 vCPUs (AMD EPYC).", "r²SCAN+SOC single point with density of states (28 atoms, 4×4×4 k-mesh, 8×8×8 k-mesh for the density of states): 5.5 min on 16 vCPUs (AMD EPYC).", "Together these used 5.1 vCPU-hours."]}}